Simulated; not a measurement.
{"formula": "YTi2Pt2", "space_group": "I4/mmm", "property": "Bader charges", "method": {"name": "r²SCAN, with Bader's analysis of the density", "program": "our DFT code", "known_error": "In our tests on over 100 crystals, our DFT code's and VASP's mean charges of an element differed by 0.01 e in the median, and by about 0.3 e at most, in perchlorates, where our DFT code's match a calculation with all the electrons."}, "notes": ["A Bader charge is not an oxidation state: in a salt it's usually smaller, and in an alloy it also counts how the atoms share the space.", "Our own script averages the atoms' charges, and gives any maximum of the density on a bond between two like atoms of a non-metal or metalloid to those atoms.", "Electrons between the atoms, as in an electride, count as an atom's unless the density has a maximum there.", "The values leave out spin–orbit coupling."], "structure": {"cell": {"a": 4.328, "c": 10.568}, "sites": [["Y", "2a", 0, 0, 0], ["Ti", "4d", 0, 0.5, 0.25], ["Pt", "4e", 0, 0, 0.3761]], "relaxed_in": "r²SCAN", "starting_structure": "a calculated one from the Alexandria database"}, "values": {"mean_charges_e": {"Y": 1.74, "Ti": 1.4, "Pt": -2.27}, "mean_basin_volumes_Å3": {"Y": 16.6, "Ti": 10.9, "Pt": 30.3}}, "ground_state": {"method": "r²SCAN", "program": "our DFT code", "energy_above_hull_meV_per_atom": 53, "magnetic_order": "none"}, "run_times": {"this_property": ["Our DFT code, r²SCAN single point with Bader charges (5 atoms, 864 k-points): 13 s on 4 vCPUs (AMD EPYC)."]}}